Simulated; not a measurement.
{"material": "amorphous Si₉₃Ba₇ oxynitride with 40% N", "nominal_atomic_percent": {"Ba": 2.68, "N": 24.66, "O": 37.0, "Si": 35.65}, "how_its_cells_were_made": "The learned potential PET-MAD-S 1.6 cooled 6 melts of about 100 atoms (starting temperature 3900 to 4200 K) at 85 to 93 K/ps, with its pressure corrected to DFT's, to 45% of their starting temperature, and then to 300 K in a few ps. VASP, in r²SCAN+rVV10 without spin, then relaxed each glass's atoms and volume at 0 K. Springs kept the hot anions from pairing. So fast a quench leaves more disorder than a real glass has, and the composition may really crystallise or unmix.", "cell": "Number 6 of 6. One cell's values scatter about the glass's.", "atoms_in_the_cell": {"Ba": 3, "N": 26, "O": 38, "Si": 37}, "structure": {"method": "A learned potential's quench, last relaxed in r²SCAN+rVV10 by our DFT code.", "cubic_cell_side_angstrom": 11.111, "positions_angstrom": {"Ba": [[2.93, 0.43, 3.16], [0.8, 10.68, 7.16], [7.49, 9.68, 2.03]], "N": [[5.15, 0.85, 5.61], [9.99, 10.48, 1.84], [2.14, 7.15, 1.39], [6.91, 4.93, 11.0], [2.63, 10.01, 9.23], [9.67, 9.2, 4.43], [0.38, 0.17, 4.27], [9.53, 7.9, 8.44], [6.5, 0.5, 0.49], [1.35, 4.41, 5.77], [2.82, 5.35, 8.01], [10.74, 6.98, 2.78], [7.49, 10.85, 4.47], [9.44, 5.18, 9.46], [1.08, 6.99, 9.4], [5.0, 2.98, 0.64], [8.89, 5.34, 1.22], [2.17, 7.37, 6.73], [9.59, 3.91, 6.16], [2.9, 9.95, 5.44], [2.59, 4.63, 2.73], [3.5, 5.32, 5.15], [1.39, 2.67, 3.69], [1.92, 2.59, 0.89], [8.2, 10.26, 9.7], [2.76, 3.16, 9.77]], "O": [[8.07, 7.16, 3.45], [7.86, 8.65, 6.19], [7.3, 2.44, 5.02], [4.38, 6.64, 2.92], [8.32, 7.48, 10.81], [1.13, 1.06, 9.77], [3.57, 0.82, 10.99], [4.42, 7.83, 5.23], [8.85, 10.99, 6.98], [7.06, 8.0, 8.6], [0.3, 1.99, 6.06], [1.99, 7.64, 4.18], [3.14, 0.95, 6.94], [9.11, 1.99, 8.81], [6.5, 5.12, 2.48], [10.8, 3.11, 10.57], [11.06, 4.19, 2.16], [5.39, 9.8, 9.96], [0.89, 9.28, 2.63], [4.3, 3.2, 7.33], [4.16, 5.54, 0.54], [5.84, 1.35, 2.97], [0.13, 3.44, 8.19], [6.15, 5.99, 4.86], [3.84, 7.74, 9.01], [6.74, 0.83, 8.73], [0.14, 8.58, 0.15], [8.1, 6.09, 6.9], [9.95, 6.61, 5.21], [3.59, 2.75, 4.83], [8.38, 4.64, 4.07], [9.75, 2.31, 4.02], [0.06, 5.98, 0.33], [7.52, 2.82, 1.62], [1.55, 10.68, 0.68], [4.72, 9.83, 7.49], [10.81, 5.86, 7.35], [4.97, 4.51, 9.38]], "Si": [[2.39, 5.64, 6.38], [1.22, 7.65, 2.79], [2.86, 8.3, 5.45], [1.04, 7.22, 11.11], [9.6, 7.53, 3.97], [4.61, 6.39, 4.53], [8.34, 8.56, 9.54], [3.48, 2.44, 0.09], [3.35, 5.93, 1.89], [8.33, 0.51, 8.47], [8.71, 3.23, 4.83], [4.06, 10.76, 6.35], [4.09, 2.09, 6.21], [10.45, 5.6, 1.72], [1.41, 3.5, 2.23], [8.08, 7.62, 7.4], [0.14, 3.52, 6.57], [6.21, 1.85, 1.38], [9.95, 3.42, 9.21], [2.51, 3.99, 4.44], [8.43, 10.03, 5.54], [0.23, 9.86, 1.12], [5.28, 4.55, 10.95], [0.15, 1.78, 4.41], [8.38, 5.79, 10.73], [10.56, 6.51, 8.8], [2.52, 7.0, 8.4], [7.26, 5.75, 3.75], [6.54, 10.96, 10.08], [9.54, 5.58, 6.36], [4.14, 9.37, 8.96], [10.59, 10.25, 3.41], [2.27, 0.01, 10.36], [7.51, 4.41, 1.42], [6.49, 1.07, 4.53], [1.21, 2.59, 10.39], [3.65, 4.02, 8.59]]}}, "density": {"method": "The volume that VASP's r²SCAN+rVV10 gave after the learned potential's quench.", "known_error": "It was 4% from the measured density (root mean square) in 45 oxide glasses and dense films.", "g_per_cm3": 2.93}, "thermal_conductivity": {"method": "Calculated by the harmonic theory of Allen and Feldman, in r²SCAN+rVV10 without spin, by our plane-wave PAW DFT code. That relaxed the cell's atoms again at its volume, to 0.003 eV/Å, and found its force constants by perturbation theory, at 500 eV and Γ. They were interpolated to 4×4×4 wavevectors, with the long-ranged forces of the Born charges. A mode's diffusivity sums its couplings to the others by the heat flux, and we gave that sum's delta function a Gaussian's standard deviation of 1.6 meV, which is four spacings of the lower half of the modes. The modes have Bose–Einstein statistics, and the structure is frozen at every temperature. Anharmonicity, the long free paths of sound waves, any electrons' heat and a film's interfaces are left out.", "known_error": "It usually reads low, and it failed its check on films. For about 55 bulk oxide glasses at room temperature, it gave a median 0.8 of the measured value, and 0.65 to 1.1 for eight in ten. About a quarter of those were measured as diffusivities, which we multiplied by our own heat capacities. For 19 oxide and nitride films the median was 0.8 too, but that range was 0.5 to 1.6, and it predicted the changes between one laboratory's films no better than assuming none. In–Zn and In–Ga–Zn oxides read 0.45 to 0.75, and no oxide of Hf or Zr could be checked. Other temperatures are nearly unchecked, and the cold values can be much lower still, as Si₃N₄'s was at 100 K.", "at_300_k_w_per_m_k": 0.942, "along_x_y_and_z_at_300_k_w_per_m_k": [0.8, 1.06, 0.968], "by_temperature_w_per_m_k": {"100 K": 0.381, "150 K": 0.588, "200 K": 0.741, "250 K": 0.855, "300 K": 0.942, "400 K": 1.06, "500 K": 1.13, "600 K": 1.18}}, "dielectric_response": {"method": "Perturbation theory in r²SCAN+rVV10 by our DFT code, on a shifted 2×2×2 mesh, with the ions' part from the harmonic modes at Γ. One soft mode can dominate that part in a cell.", "known_error": "These weren't themselves checked against measurements. In 356 oxide cells both constants were a median 2% above those of a method in VASP, whose static constant erred by about 25% against measured oxides. That one was 1.6 to 1.8 times too high for five of nine films with much La or Zr, and only 0.4 to 0.6 of the four highest measured constants, those of Nb₂O₅, SrTa₂O₆, LaLuO₃ and a bismuth borate.", "electronic_dielectric_constant": 2.96, "static_dielectric_constant": 6.36, "mean_born_charges_e": {"Ba": 2.59, "N": -2.17, "O": -1.82, "Si": 3.18}}, "run_times": ["r²SCAN+rVV10 relaxation, perturbation theory with a field and Allen–Feldman sums in our DFT code (104 atoms): 455 s on 16 vCPUs (AMD EPYC)."]}